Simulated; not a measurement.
{"series": "on α-cristobalite SiO₂(101) with 4.9 single silanols per nm²: MMe₃ binds at O–H and loses Me as CH₄", "what_changes": "the central atom M", "about": "These values are gathered from the members' own records, and the series may have further members that aren't given here. A pair of members is compared in the methods that have both. The methods disagree on it if two put it in opposite orders, each by more than any stated margin, and it's otherwise too close to tell if one is within that margin. Signs are counted likewise. A percentage is null where the mean size is within the margin. Agreement between methods doesn't show that they're right.", "quantities": [{"quantity": "the barrier from the lowest earlier minimum on the surface to the saddle, in eV", "methods_and_checks": ["Plane-wave PAW DFT on slabs in the DFT code, with no zero-point terms. A learned potential proposed the structures, r²SCAN+rVV10 converged them, and any other method is a single point on those. This sort of step missed our check against measurements. Against 4 measured apparent activation energies, of silanes with silica's OH and of water with Al–CH₃, with zero-point terms added, r²SCAN+rVV10 was off by 0.27 eV on average (31% of their mean size), and too low in 2. On the same structures the error was 0.26 eV (30%) in HSE06-D3(BJ), 0.28 eV (33%) in rev-vdW-DF2, 0.48 eV (56%) in RPBE. Of 5 differences over 0.3 eV between those cases, r²SCAN+rVV10 had the right sign in 3, and was off by 0.45 eV (55%) on average. One reference was measured in supercritical CO₂, and one is our slope through two measured rates. No barrier of a metal precursor, or on a nitride, was checked. As a rough test of energies, one molecule's ligand exchanges in r²SCAN+rVV10 released this share of a whole cycle's measured heat, which includes the film's condensation: 72% for Al₂O₃. RPBE has no dispersion term, so can put a state that dispersion binds, as it does a large adsorbed molecule, far too high. The methods' agreement is therefore also counted without it. A value “on a cluster” is a hybrid's on the slab, corrected to the named method on a cluster that is cut from it, and so isn't independent of that hybrid's."], "members": [{"member": "Al (monomer)", "r²SCAN+rVV10": 0.49, "CCSD(T) on a cluster": 0.64, "HSE06-D3(BJ)": 0.51, "rev-vdW-DF2": 0.47, "RPBE": 0.41, "ωB97M-V": 0.62}, {"member": "Ga", "r²SCAN+rVV10": 0.72, "CCSD(T) on a cluster": 0.92, "HSE06-D3(BJ)": 0.78, "rev-vdW-DF2": 0.66, "RPBE": 0.72, "ωB97M-V": 0.89}, {"member": "In", "r²SCAN+rVV10": 0.55, "CCSD(T) on a cluster": 0.75, "HSE06-D3(BJ)": 0.68, "rev-vdW-DF2": 0.55, "RPBE": 0.65, "ωB97M-V": 0.72}], "agreement": {"margin": 0.03, "all methods but CCSD(T) on a cluster and RPBE": {"on_each_member's_sign": {"agree": 3, "disagree": 0}, "on_each_pair's_order": {"agree": 3, "disagree": 0}}, "all methods": {"on_each_member's_sign": {"agree": 3, "disagree": 0}, "on_each_pair's_order": {"agree": 3, "disagree": 0}}, "HSE06-D3(BJ) against r²SCAN+rVV10": {"on_each_member's_sign": {"agree": 3, "disagree": 0}, "on_each_pair's_order": {"agree": 3, "disagree": 0}, "mean_difference": 0.07, "mean_absolute_difference_as_percent_of_the_mean_size": 11.9, "mean_absolute_difference_in_changes_between_members_as_percent_of_their_mean_size": 47.8}, "rev-vdW-DF2 against r²SCAN+rVV10": {"on_each_member's_sign": {"agree": 3, "disagree": 0}, "on_each_pair's_order": {"agree": 3, "disagree": 0}, "mean_difference": -0.0267, "mean_absolute_difference_as_percent_of_the_mean_size": 4.5, "mean_absolute_difference_in_changes_between_members_as_percent_of_their_mean_size": 26.1}, "ωB97M-V against r²SCAN+rVV10": {"on_each_member's_sign": {"agree": 3, "disagree": 0}, "on_each_pair's_order": {"agree": 3, "disagree": 0}, "mean_difference": 0.157, "mean_absolute_difference_as_percent_of_the_mean_size": 26.7, "mean_absolute_difference_in_changes_between_members_as_percent_of_their_mean_size": 17.4}, "CCSD(T) on a cluster against r²SCAN+rVV10": {"on_each_member's_sign": {"agree": 3, "disagree": 0}, "on_each_pair's_order": {"agree": 3, "disagree": 0}, "mean_difference": 0.183, "mean_absolute_difference_as_percent_of_the_mean_size": 31.3, "mean_absolute_difference_in_changes_between_members_as_percent_of_their_mean_size": 21.7}, "RPBE against r²SCAN+rVV10": {"on_each_member's_sign": {"agree": 3, "disagree": 0}, "on_each_pair's_order": {"agree": 3, "disagree": 0}, "mean_difference": 0.00667, "mean_absolute_difference_as_percent_of_the_mean_size": 10.2, "mean_absolute_difference_in_changes_between_members_as_percent_of_their_mean_size": 78.3}}}, {"quantity": "the largest rise on the whole way from the reactants to the products, any desorption included, in eV", "methods_and_checks": ["Plane-wave PAW DFT on slabs in the DFT code, with no zero-point terms. A learned potential proposed the structures, r²SCAN+rVV10 converged them, and any other method is a single point on those. This sort of step missed our check against measurements. Against 4 measured apparent activation energies, of silanes with silica's OH and of water with Al–CH₃, with zero-point terms added, r²SCAN+rVV10 was off by 0.27 eV on average (31% of their mean size), and too low in 2. On the same structures the error was 0.26 eV (30%) in HSE06-D3(BJ), 0.28 eV (33%) in rev-vdW-DF2, 0.48 eV (56%) in RPBE. Of 5 differences over 0.3 eV between those cases, r²SCAN+rVV10 had the right sign in 3, and was off by 0.45 eV (55%) on average. One reference was measured in supercritical CO₂, and one is our slope through two measured rates. No barrier of a metal precursor, or on a nitride, was checked. As a rough test of energies, one molecule's ligand exchanges in r²SCAN+rVV10 released this share of a whole cycle's measured heat, which includes the film's condensation: 72% for Al₂O₃. RPBE has no dispersion term, so can put a state that dispersion binds, as it does a large adsorbed molecule, far too high. The methods' agreement is therefore also counted without it. A value “on a cluster” is a hybrid's on the slab, corrected to the named method on a cluster that is cut from it, and so isn't independent of that hybrid's."], "members": [{"member": "Al (monomer)", "r²SCAN+rVV10": 0.49, "CCSD(T) on a cluster": 0.64, "HSE06-D3(BJ)": 0.51, "rev-vdW-DF2": 0.47, "RPBE": 0.41, "ωB97M-V": 0.62}, {"member": "Ga", "r²SCAN+rVV10": 0.72, "CCSD(T) on a cluster": 0.92, "HSE06-D3(BJ)": 0.78, "rev-vdW-DF2": 0.66, "RPBE": 0.8, "ωB97M-V": 0.89}, {"member": "In", "r²SCAN+rVV10": 0.55, "CCSD(T) on a cluster": 0.75, "HSE06-D3(BJ)": 0.68, "rev-vdW-DF2": 0.55, "RPBE": 0.69, "ωB97M-V": 0.72}], "agreement": {"margin": 0.03, "all methods but CCSD(T) on a cluster and RPBE": {"on_each_member's_sign": {"agree": 3, "disagree": 0}, "on_each_pair's_order": {"agree": 3, "disagree": 0}}, "all methods": {"on_each_member's_sign": {"agree": 3, "disagree": 0}, "on_each_pair's_order": {"agree": 3, "disagree": 0}}, "HSE06-D3(BJ) against r²SCAN+rVV10": {"on_each_member's_sign": {"agree": 3, "disagree": 0}, "on_each_pair's_order": {"agree": 3, "disagree": 0}, "mean_difference": 0.07, "mean_absolute_difference_as_percent_of_the_mean_size": 11.9, "mean_absolute_difference_in_changes_between_members_as_percent_of_their_mean_size": 47.8}, "rev-vdW-DF2 against r²SCAN+rVV10": {"on_each_member's_sign": {"agree": 3, "disagree": 0}, "on_each_pair's_order": {"agree": 3, "disagree": 0}, "mean_difference": -0.0267, "mean_absolute_difference_as_percent_of_the_mean_size": 4.5, "mean_absolute_difference_in_changes_between_members_as_percent_of_their_mean_size": 26.1}, "ωB97M-V against r²SCAN+rVV10": {"on_each_member's_sign": {"agree": 3, "disagree": 0}, "on_each_pair's_order": {"agree": 3, "disagree": 0}, "mean_difference": 0.157, "mean_absolute_difference_as_percent_of_the_mean_size": 26.7, "mean_absolute_difference_in_changes_between_members_as_percent_of_their_mean_size": 17.4}, "CCSD(T) on a cluster against r²SCAN+rVV10": {"on_each_member's_sign": {"agree": 3, "disagree": 0}, "on_each_pair's_order": {"agree": 3, "disagree": 0}, "mean_difference": 0.183, "mean_absolute_difference_as_percent_of_the_mean_size": 31.3, "mean_absolute_difference_in_changes_between_members_as_percent_of_their_mean_size": 21.7}, "RPBE against r²SCAN+rVV10": {"on_each_member's_sign": {"agree": 3, "disagree": 0}, "on_each_pair's_order": {"agree": 3, "disagree": 0}, "mean_difference": 0.0467, "mean_absolute_difference_as_percent_of_the_mean_size": 17.0, "mean_absolute_difference_in_changes_between_members_as_percent_of_their_mean_size": 95.7}}}, {"quantity": "the saddle's energy from the gas, in eV", "methods_and_checks": ["Plane-wave PAW DFT on slabs in the DFT code, with no zero-point terms. A learned potential proposed the structures, r²SCAN+rVV10 converged them, and any other method is a single point on those. This sort of step missed our check against measurements. Against 4 measured apparent activation energies, of silanes with silica's OH and of water with Al–CH₃, with zero-point terms added, r²SCAN+rVV10 was off by 0.27 eV on average (31% of their mean size), and too low in 2. On the same structures the error was 0.26 eV (30%) in HSE06-D3(BJ), 0.28 eV (33%) in rev-vdW-DF2, 0.48 eV (56%) in RPBE. Of 5 differences over 0.3 eV between those cases, r²SCAN+rVV10 had the right sign in 3, and was off by 0.45 eV (55%) on average. One reference was measured in supercritical CO₂, and one is our slope through two measured rates. No barrier of a metal precursor, or on a nitride, was checked. As a rough test of energies, one molecule's ligand exchanges in r²SCAN+rVV10 released this share of a whole cycle's measured heat, which includes the film's condensation: 72% for Al₂O₃. RPBE has no dispersion term, so can put a state that dispersion binds, as it does a large adsorbed molecule, far too high. The methods' agreement is therefore also counted without it. A value “on a cluster” is a hybrid's on the slab, corrected to the named method on a cluster that is cut from it, and so isn't independent of that hybrid's."], "members": [{"member": "Al (monomer)", "r²SCAN+rVV10": -0.62, "CCSD(T) on a cluster": -0.43, "HSE06-D3(BJ)": -0.6, "rev-vdW-DF2": -0.46, "RPBE": 0.19, "ωB97M-V": -0.44}, {"member": "Ga", "r²SCAN+rVV10": -0.09, "CCSD(T) on a cluster": 0.12, "HSE06-D3(BJ)": -0.05, "rev-vdW-DF2": 0.01, "RPBE": 0.8, "ωB97M-V": 0.11}, {"member": "In", "r²SCAN+rVV10": -0.32, "CCSD(T) on a cluster": -0.1, "HSE06-D3(BJ)": -0.22, "rev-vdW-DF2": -0.14, "RPBE": 0.69, "ωB97M-V": -0.13}], "agreement": {"margin": 0.03, "all methods but CCSD(T) on a cluster and RPBE": {"on_each_member's_sign": {"agree": 2, "disagree": 1}, "on_each_pair's_order": {"agree": 3, "disagree": 0}}, "all methods": {"on_each_member's_sign": {"agree": 0, "disagree": 3}, "on_each_pair's_order": {"agree": 3, "disagree": 0}}, "HSE06-D3(BJ) against r²SCAN+rVV10": {"on_each_member's_sign": {"agree": 3, "disagree": 0}, "on_each_pair's_order": {"agree": 3, "disagree": 0}, "mean_difference": 0.0533, "mean_absolute_difference_as_percent_of_the_mean_size": 15.5, "mean_absolute_difference_in_changes_between_members_as_percent_of_their_mean_size": 15.1}, "rev-vdW-DF2 against r²SCAN+rVV10": {"on_each_member's_sign": {"agree": 2, "disagree": 0, "too_close_to_tell": 1}, "on_each_pair's_order": {"agree": 3, "disagree": 0}, "mean_difference": 0.147, "mean_absolute_difference_as_percent_of_the_mean_size": 42.7, "mean_absolute_difference_in_changes_between_members_as_percent_of_their_mean_size": 15.1}, "ωB97M-V against r²SCAN+rVV10": {"on_each_member's_sign": {"agree": 2, "disagree": 1}, "on_each_pair's_order": {"agree": 3, "disagree": 0}, "mean_difference": 0.19, "mean_absolute_difference_as_percent_of_the_mean_size": 55.3, "mean_absolute_difference_in_changes_between_members_as_percent_of_their_mean_size": 3.8}, "CCSD(T) on a cluster against r²SCAN+rVV10": {"on_each_member's_sign": {"agree": 2, "disagree": 1}, "on_each_pair's_order": {"agree": 3, "disagree": 0}, "mean_difference": 0.207, "mean_absolute_difference_as_percent_of_the_mean_size": 60.2, "mean_absolute_difference_in_changes_between_members_as_percent_of_their_mean_size": 5.7}, "RPBE against r²SCAN+rVV10": {"on_each_member's_sign": {"agree": 0, "disagree": 3}, "on_each_pair's_order": {"agree": 3, "disagree": 0}, "mean_difference": 0.903, "mean_absolute_difference_as_percent_of_the_mean_size": 263.1, "mean_absolute_difference_in_changes_between_members_as_percent_of_their_mean_size": 37.7}}}, {"quantity": "the adsorption energy, in eV", "methods_and_checks": ["Plane-wave PAW DFT on slabs in the DFT code, with no zero-point terms. A learned potential proposed the structures, r²SCAN+rVV10 converged them, and any other method is a single point on those. This sort of step missed our check against measurements. Against 4 measured apparent activation energies, of silanes with silica's OH and of water with Al–CH₃, with zero-point terms added, r²SCAN+rVV10 was off by 0.27 eV on average (31% of their mean size), and too low in 2. On the same structures the error was 0.26 eV (30%) in HSE06-D3(BJ), 0.28 eV (33%) in rev-vdW-DF2, 0.48 eV (56%) in RPBE. Of 5 differences over 0.3 eV between those cases, r²SCAN+rVV10 had the right sign in 3, and was off by 0.45 eV (55%) on average. One reference was measured in supercritical CO₂, and one is our slope through two measured rates. No barrier of a metal precursor, or on a nitride, was checked. As a rough test of energies, one molecule's ligand exchanges in r²SCAN+rVV10 released this share of a whole cycle's measured heat, which includes the film's condensation: 72% for Al₂O₃. RPBE has no dispersion term, so can put a state that dispersion binds, as it does a large adsorbed molecule, far too high. The methods' agreement is therefore also counted without it. A value “on a cluster” is a hybrid's on the slab, corrected to the named method on a cluster that is cut from it, and so isn't independent of that hybrid's."], "members": [{"member": "Al (monomer)", "r²SCAN+rVV10": -1.11, "CCSD(T) on a cluster": -1.07, "HSE06-D3(BJ)": -1.11, "rev-vdW-DF2": -0.93, "RPBE": -0.23, "ωB97M-V": -1.06}, {"member": "Ga", "r²SCAN+rVV10": -0.8, "CCSD(T) on a cluster": -0.8, "HSE06-D3(BJ)": -0.83, "rev-vdW-DF2": -0.64, "RPBE": 0.08, "ωB97M-V": -0.79}, {"member": "In", "r²SCAN+rVV10": -0.87, "CCSD(T) on a cluster": -0.85, "HSE06-D3(BJ)": -0.9, "rev-vdW-DF2": -0.69, "RPBE": 0.04, "ωB97M-V": -0.85}], "agreement": {"margin": 0.03, "all methods but CCSD(T) on a cluster and RPBE": {"on_each_member's_sign": {"agree": 3, "disagree": 0}, "on_each_pair's_order": {"agree": 3, "disagree": 0}}, "all methods": {"on_each_member's_sign": {"agree": 1, "disagree": 2}, "on_each_pair's_order": {"agree": 3, "disagree": 0}}, "HSE06-D3(BJ) against r²SCAN+rVV10": {"on_each_member's_sign": {"agree": 3, "disagree": 0}, "on_each_pair's_order": {"agree": 3, "disagree": 0}, "mean_difference": -0.02, "mean_absolute_difference_as_percent_of_the_mean_size": 2.2, "mean_absolute_difference_in_changes_between_members_as_percent_of_their_mean_size": 9.7}, "rev-vdW-DF2 against r²SCAN+rVV10": {"on_each_member's_sign": {"agree": 3, "disagree": 0}, "on_each_pair's_order": {"agree": 3, "disagree": 0}, "mean_difference": 0.173, "mean_absolute_difference_as_percent_of_the_mean_size": 18.7, "mean_absolute_difference_in_changes_between_members_as_percent_of_their_mean_size": 6.5}, "ωB97M-V against r²SCAN+rVV10": {"on_each_member's_sign": {"agree": 3, "disagree": 0}, "on_each_pair's_order": {"agree": 3, "disagree": 0}, "mean_difference": 0.0267, "mean_absolute_difference_as_percent_of_the_mean_size": 2.9, "mean_absolute_difference_in_changes_between_members_as_percent_of_their_mean_size": 12.9}, "CCSD(T) on a cluster against r²SCAN+rVV10": {"on_each_member's_sign": {"agree": 3, "disagree": 0}, "on_each_pair's_order": {"agree": 3, "disagree": 0}, "mean_difference": 0.02, "mean_absolute_difference_as_percent_of_the_mean_size": 2.2, "mean_absolute_difference_in_changes_between_members_as_percent_of_their_mean_size": 12.9}, "RPBE against r²SCAN+rVV10": {"on_each_member's_sign": {"agree": 1, "disagree": 2}, "on_each_pair's_order": {"agree": 3, "disagree": 0}, "mean_difference": 0.89, "mean_absolute_difference_as_percent_of_the_mean_size": 96.0, "mean_absolute_difference_in_changes_between_members_as_percent_of_their_mean_size": 9.7}}}, {"quantity": "the reaction energy, in eV", "methods_and_checks": ["Plane-wave PAW DFT on slabs in the DFT code, with no zero-point terms. A learned potential proposed the structures, r²SCAN+rVV10 converged them, and any other method is a single point on those. This sort of step missed our check against measurements. Against 4 measured apparent activation energies, of silanes with silica's OH and of water with Al–CH₃, with zero-point terms added, r²SCAN+rVV10 was off by 0.27 eV on average (31% of their mean size), and too low in 2. On the same structures the error was 0.26 eV (30%) in HSE06-D3(BJ), 0.28 eV (33%) in rev-vdW-DF2, 0.48 eV (56%) in RPBE. Of 5 differences over 0.3 eV between those cases, r²SCAN+rVV10 had the right sign in 3, and was off by 0.45 eV (55%) on average. One reference was measured in supercritical CO₂, and one is our slope through two measured rates. No barrier of a metal precursor, or on a nitride, was checked. As a rough test of energies, one molecule's ligand exchanges in r²SCAN+rVV10 released this share of a whole cycle's measured heat, which includes the film's condensation: 72% for Al₂O₃. RPBE has no dispersion term, so can put a state that dispersion binds, as it does a large adsorbed molecule, far too high. The methods' agreement is therefore also counted without it. A value “on a cluster” is a hybrid's on the slab, corrected to the named method on a cluster that is cut from it, and so isn't independent of that hybrid's."], "members": [{"member": "Al (monomer)", "r²SCAN+rVV10": -2.74, "HSE06-D3(BJ)": -2.65, "rev-vdW-DF2": -2.52, "RPBE": -1.93, "ωB97M-V": -2.68}, {"member": "Ga", "r²SCAN+rVV10": -1.8, "HSE06-D3(BJ)": -1.7, "rev-vdW-DF2": -1.63, "RPBE": -1.04, "ωB97M-V": -1.75}, {"member": "In", "r²SCAN+rVV10": -1.93, "CCSD(T) on a cluster": -1.88, "HSE06-D3(BJ)": -1.81, "rev-vdW-DF2": -1.77, "RPBE": -1.14, "ωB97M-V": -1.85}], "agreement": {"margin": 0.03, "all methods but RPBE and CCSD(T) on a cluster": {"on_each_member's_sign": {"agree": 3, "disagree": 0}, "on_each_pair's_order": {"agree": 3, "disagree": 0}}, "all methods": {"on_each_member's_sign": {"agree": 3, "disagree": 0}, "on_each_pair's_order": {"agree": 3, "disagree": 0}}, "HSE06-D3(BJ) against r²SCAN+rVV10": {"on_each_member's_sign": {"agree": 3, "disagree": 0}, "on_each_pair's_order": {"agree": 3, "disagree": 0}, "mean_difference": 0.103, "mean_absolute_difference_as_percent_of_the_mean_size": 4.8, "mean_absolute_difference_in_changes_between_members_as_percent_of_their_mean_size": 3.2}, "rev-vdW-DF2 against r²SCAN+rVV10": {"on_each_member's_sign": {"agree": 3, "disagree": 0}, "on_each_pair's_order": {"agree": 3, "disagree": 0}, "mean_difference": 0.183, "mean_absolute_difference_as_percent_of_the_mean_size": 8.5, "mean_absolute_difference_in_changes_between_members_as_percent_of_their_mean_size": 6.4}, "ωB97M-V against r²SCAN+rVV10": {"on_each_member's_sign": {"agree": 3, "disagree": 0}, "on_each_pair's_order": {"agree": 3, "disagree": 0}, "mean_difference": 0.0633, "mean_absolute_difference_as_percent_of_the_mean_size": 2.9, "mean_absolute_difference_in_changes_between_members_as_percent_of_their_mean_size": 3.2}, "RPBE against r²SCAN+rVV10": {"on_each_member's_sign": {"agree": 3, "disagree": 0}, "on_each_pair's_order": {"agree": 3, "disagree": 0}, "mean_difference": 0.787, "mean_absolute_difference_as_percent_of_the_mean_size": 36.5, "mean_absolute_difference_in_changes_between_members_as_percent_of_their_mean_size": 5.3}}}]}